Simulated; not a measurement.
{"formula": "La2RuSi2", "space_group": "C2/m", "property": "electric field gradients and quadrupole couplings", "method": {"name": "r²SCAN", "program": "dft", "known_error": "In our tests on 74 crystals, none a known magnet or with a U, 83 quadrupole couplings lay typically 10% from the measured ones, but small ones can be far off, and in four salts with nearly degenerate d orbitals Fe's Mössbauer splittings were mostly 1.6 to 3 times too large."}, "notes": ["The gradients are for atoms at rest. Vzz is the tensor's principal value of largest size. A coupling is the size of eQVzz/h, for the isotope's tabulated quadrupole moment Q (Stone, IAEA, INDC(NDS)-0833, 2021). A site's number counts its element's sites in the structure's order.", "The gradients are those of the magnetic state, whose order, uneven filling of the orbitals or slight distortion can give a site a gradient or an asymmetry that the structure's symmetry forbids. Where it makes a site's atoms differ, the largest is given. An NQR line leaves out the hyperfine field of that order, which would split it."], "caution": "Some of these results are doubtful; see the notes after them.", "structure": {"cell": {"a": 11.675, "b": 4.3, "c": 10.608, "beta": 120.65}, "sites": [["La", "4i", 0.0043, 0, 0.1727], ["La", "4i", 0.1869, 0, 0.5979], ["Ru", "4i", 0.2798, 0, 0.1219], ["Si", "4i", 0.3233, 0, 0.9258], ["Si", "4i", 0.4877, 0, 0.3701]], "relaxed_in": "r²SCAN", "starting_structure": "a calculated one from the Alexandria database"}, "values": {"sites": {"La1": {"Vzz_1e21_V_per_m2": 9.41, "asymmetry": 0.69, "Vzz_axis": "at 52° to its shortest bond (to Si)", "isotope": "139La", "quadrupole_coupling_size_MHz": 46.9, "highest_NQR_line_MHz": 9.54}, "La2": {"Vzz_1e21_V_per_m2": -5.84, "asymmetry": 0.3, "Vzz_axis": "at 13° to its shortest bond (to Si)", "isotope": "139La", "quadrupole_coupling_size_MHz": 29.1, "highest_NQR_line_MHz": 6.18}, "Ru": {"Vzz_1e21_V_per_m2": -3.22, "asymmetry": 0.48, "isotope": "101Ru", "quadrupole_coupling_size_MHz": 35.8, "highest_NQR_line_MHz": 10.3}, "Si1": {"Vzz_1e21_V_per_m2": 3.25, "asymmetry": 0.68}, "Si2": {"Vzz_1e21_V_per_m2": 2.71, "asymmetry": 0.35}}}, "ground_state": {"method": "r²SCAN", "program": "dft", "energy_above_hull_meV_per_atom": 54, "magnetic_order": "antiferromagnetic"}, "notes_on_the_results": {"notes": ["At Ru, Si1 and Si2, a coarser mesh of k-points may change the gradient by up to a quarter, or by 0.04 × 10²¹ V/m² where it is small.", "The remaining notes are on the crystal's structure and ground state.", "Each spin is spread over several atoms or lies between them. The spin density's absolute value adds up to 0.51 μB per formula unit, and the moments within atomic spheres, without their signs, to 0.08. The state that counts as parallel spins has a net moment of 0.35 μB per formula unit, though part of that state's own spin density is opposed, so that its absolute value adds up to 0.55. DFT often gives a metal weak moments that the real one lacks, so this one's may not be real."]}, "run_times": {"this_property": ["r²SCAN single point with electric field gradients, 3 runs (20 atoms, spin-polarised): from 6.7 min (210 k-points) to 11 min (420 k-points) on 16 vCPUs (Intel Xeon), summing to 25 min.", "r²SCAN single point with electric field gradients (20 atoms, 420 k-points, spin-polarised): 18 min on 32 vCPUs (Intel Xeon).", "Together these used 16 vCPU-hours."]}}